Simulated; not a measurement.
{"formula": "Ba2YGaTe5", "space_group": "Cmc2_1", "property": "point defect", "of": {"defect": "Fe on Ga's site"}, "method": {"name": "r²SCAN+rVV10 supercell at one k-point, searched from several starting structures in PBEsol, corrected for its size, and set against HSE06's band edges", "program": "VASP 6.6.1, with our DFT code for the band edges and the permittivity, and pydefect 0.10.1 for the correction", "known_error": "Twenty-nine levels of Ti to Cu, nearly all in tetrahedral semiconductors, were 0.2 eV from measured ones on average, but both in gaps of over 3.5 eV were 0.8 too high; formation energies were 0.5 eV off for Schottky and Frenkel pairs, nearly all in halides, and a like calculation of neutral oxygen vacancies was 0.8 eV off."}, "notes": ["Charges from +3 to −3 were calculated, in a supercell of 54 atoms whose images lie 12.1 Å apart. There, at one mean-value k-point, away from Γ, VASP relaxed 35 defect structures with PBEsol, and then, with r²SCAN+rVV10, the best at each charge that the defect held. A relaxation stops, often at its first step in the second functional, once it is predicted to gain under 4 meV more in the first or 8 meV in the second, and that gain is counted. One that runs out of steps may have up to 50 meV left. The size correction (after Kumagai and Oba) uses a static permittivity of 13.4 to 14.4 by axis.", "Where Fe has a partly filled d or f shell, its levels are less sure, since r²SCAN misplaces such a shell.", "Only the nearest neighbours are listed, so longer bonds may be left out.", "The remaining notes are on the crystal's structure and ground state.", "Without spin–orbit coupling, a narrow gap in r²SCAN+rVV10 of a compound of Sb, Te, Hg or Tl can be too wide as well as too narrow.", "With spin–orbit coupling a gap in r²SCAN+rVV10 is usually too narrow, so it needn't be nearer the real one than the gap without."], "caution": "Some of these results are doubtful; see the notes after them.", "structure": {"cell": {"a": 4.467, "b": 20.16, "c": 14.149}, "sites": [["Ba", "4a", 0, 0.1215, 0], ["Ba", "4a", 0, 0.1268, 0.3612], ["Y", "4a", 0, 0.204, 0.6625], ["Ga", "4a", 0, 0.4405, 0.2609], ["Te", "4a", 0, 0.0439, 0.653], ["Te", "4a", 0, 0.2969, 0.0175], ["Te", "4a", 0, 0.3126, 0.3168], ["Te", "4a", 0, 0.3518, 0.6795], ["Te", "4a", 0, 0.4984, 0.9207]], "relaxed_in": "r²SCAN+rVV10", "starting_structure": "a measured one from the Crystallography Open Database"}, "values": {"host_band_gap_eV": 1.08, "stable_charges": [0, -1], "transition_levels": [{"charges": "0/-1", "above_valence_band_eV": 0.83, "below_conduction_band_eV": 0.25}], "formation_energy_with_fermi_level_at_valence_band_top_eV": {"0": 0.16, "-1": 0.98}, "formation_energy_with_fermi_level_in_mid_gap_eV": 0.16, "growth_for_these_energies": {"favours_the_defect": "most", "chemical_potentials_from_elements_at_0_K_eV": {"Fe": -0.1, "Ga": -0.99}, "in_equilibrium_with": ["solid BaTe from the Materials Project", "solid BaY₂Te₄ from the Materials Project", "solid FeTe₂ from the Materials Project", "solid FeTe from the Materials Project"]}, "unpaired_electrons": {"0": 5, "-1": 4}, "capture_of_a_carrier": {"charge_before": -1, "captures": "hole", "zero_phonon_line_eV": 0.83, "relaxation_energy_eV": 0.22, "mean_phonon_energy_meV": 16, "huang_rhys_factor": 14.0, "classical_barrier_to_nonradiative_capture_eV": 0.42, "emission_peak_if_radiative_eV": 0.61, "emission_width_at_300_K_eV": 0.26}}, "ground_state": {"method": "r²SCAN+rVV10", "program": "our DFT code", "energy_above_hull_meV_per_atom": 0, "magnetic_order": "none"}, "notes_on_the_results": {"notes": ["Aligned by the mean electrostatic potential, HSE06's valence-band top lies 0.23 eV below r²SCAN+rVV10's, and its conduction-band bottom 0.17 eV above r²SCAN+rVV10's, whose gap is 0.68 eV with the supercell's settings. These values leave out spin–orbit coupling, which narrows the ground state's gap by 0.23 eV. Unless it is said below, a deep level stays put while those edges move, so its depth changes by that edge's shift.", "At a charge of −1, with four unpaired electrons and 91% of the atoms' spin on one Fe, it has 4 Te at 2.60 to 2.72 Å, where Ga had 4 Te at 2.58 to 2.72 Å. At a charge of 0, with five unpaired electrons and 83% of the atoms' spin on one Fe, it has 4 Te at 2.54 to 2.68 Å, where Ga had 4 Te at 2.58 to 2.72 Å.", "At a charge of −1 the defect can capture a hole from the valence-band top, which frees 0.83 eV. The atoms then move, by 3.2 amu^½ Å in mass-weighted distance, and give 0.22 eV to phonons, so the emission peaks at 0.61 eV. Of that relaxation, 0.09 eV is the correction for the cell's size, mostly for the ions' polarisation beyond it. The motion and its forces are only those within the cell. By the forces that set off that motion, the phonons' mean energy is 16 meV, and so the Huang–Rhys factor is 14. That makes the band 0.14 eV wide at half its height in the cold, and 0.26 eV at 300 K. The two states' parabolas cross 0.42 eV up, which is the classical barrier to capture without light. Any error in HSE06's gap passes into these energies. Stiff modes rule the phonons' mean energy, so the Huang–Rhys factor is a lower bound. This isn't the light of a transition within Fe's own d or f shells, which wasn't calculated. In our tests in GaN, this method's emission peaks were 0.15 to 0.9 eV too low.", "With the Fermi level at the valence-band top, the formation energy is 1.45 eV at a charge of +2 and 6.54 eV at −3. By these runs those charges are never stable, and in a larger cell the defect may not keep them.", "With the Fermi level less than 0.10 eV below the conduction-band bottom its energy is below zero, so it would form until it had pushed the Fermi level back."]}, "run_times": {"this_property": ["Our DFT code, r²SCAN single point (18 atoms, 20 k-points): 29 s on 4 vCPUs (AMD EPYC).", "Our DFT code, r²SCAN single point (18 atoms, 81 k-points): 22 s on 16 vCPUs (AMD EPYC).", "Our DFT code, r²SCAN single point with band energies, 2 runs (18 atoms, 40 k-points): 23 s (bands at 16 k-points) and 54 s (bands at 66 k-points) on 16 vCPUs (AMD EPYC).", "Our DFT code, r²SCAN single point with band energies (18 atoms, 40 k-points, bands at 4 k-points): 37 s on 4 vCPUs (AMD EPYC 9R45).", "Our DFT code, HSE06 single point with band energies (18 atoms, 24 k-points, bands at 1 k-point): 4.0 min on 32 vCPUs (AMD EPYC).", "Our DFT code, r²SCAN DFPT Γ-point phonons, permittivity and Born charges with their ground state (18 atoms, 81 k-points, further k-points of its own for the field's response): 16 s on one H100 GPU.", "pydefect, finite-size charge corrections, 39 runs: 2 to 3 s each on 4 vCPUs, summing to 1.7 min.", "Its runs, timed or not, include those on the perfect crystal, and any on an element, but not those behind its hull of competing phases."]}}